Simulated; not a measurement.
{"formula": "Ca2Cu3Ga5", "space_group": "Ibam", "property": "optical response and colour of a metal", "method": {"name": "r²SCAN", "program": "dft", "known_error": "In our tests on 21 metals, its reflectance near 633 nm missed the measured one by 4 percentage points in the median, but by 19 to 28 in copper, TiN and AuAl₂, and in an earlier test by 38 in VN."}, "notes": ["The spectrum is that of independent particles, without local fields or spin–orbit coupling. The free electrons' damping isn't calculated, but taken as 0.1 eV. The transitions between bands are smeared by 0.1 eV, and their lifetimes, which would smooth peaks and dips, are left out.", "A reflectance is a flat surface's at normal incidence, and the colour is that of its mirror reflection in daylight. They and ε are means over polarisations. The film is free-standing and has that mean ε, and the sunlight is AM1.5G. The sphere is far smaller than the wavelength, and a value for a range is a mean over photon energy.", "r²SCAN puts the filled d bands of Cu too high, so any transitions from them begin too low, in a true metal by some tenths of an eV.", "The lowest plasmon is taken as the first energy at which ε₁ rises through zero with an ε₂ under 2, or under 5 if that zero is sharp. The strongest peak of energy loss can lie far higher. Over 8 eV ε₁ often grazes zero, so the plasmon can be many eV wide, and another zero could have counted. Its energy hasn't been tested against measurement."], "values": {"unscreened_plasma_energy_of_free_electrons_eV": 5.32, "least_unscreened_plasma_energy_over_polarisations_eV": 5.2, "polarisation_of_plasmon_and_onset": "none, as they are those of the mean ε", "lowest_plasmon_eV": 13.28, "interband_onset_eV": null, "reflectance_percent": {"450 nm": 52, "550 nm": 69, "633 nm": 66, "650 nm": 65}, "permittivity_at_633_nm": {"ε1": -9.8, "ε2": 18}, "interband_ε2": {"0.5 eV": 83, "0.75 eV": 38, "1 eV": 24, "1.25 eV": 20, "1.5 eV": 20, "2 eV": 18, "3 eV": 7.6, "5 eV": 5.9}, "plasmonic_quality_−ε1/ε2_at_633_nm": 0.54, "colour_CIELAB": {"L*": 85, "a*": -6, "b*": 12, "C*": 14}, "sunlight_absorbed_by_an_opaque_piece_percent": 30, "daylight_through_a_10_nm_film_percent": 29, "width_of_hyperbolic_range_eV": 0.0, "absorption_of_a_small_sphere_in_water_um2_per_um3": {"400 to 700 nm": 24, "700 to 1350 nm": 4.4}, "mean_interband_ε2_from_800_to_2500_nm": 32}, "structure": {"cell": {"a": 10.41, "b": 11.668, "c": 5.856}, "sites": [["Ca", "8j", 0.245, 0.3708, 0], ["Cu", "4a", 0, 0, 0.25], ["Cu", "8j", 0.1261, 0.6268, 0], ["Ga", "4b", 0.5, 0, 0.25], ["Ga", "8g", 0, 0.2448, 0.25], ["Ga", "8j", 0.1427, 0.1129, 0]], "relaxed_in": "r²SCAN", "starting_structure": "a guess, made by putting other elements into a known structure and scaling its cell"}, "ground_state": {"method": "r²SCAN", "program": "dft", "energy_above_hull_meV_per_atom": 14, "magnetic_order": "none"}, "notes_on_the_results": {"notes": ["The free electrons' plasma energy is 5.32 eV (5.2 along a, 5.2 along b and 5.5 along c). With the transitions between bands, the lowest plasmon lies at 13.28 eV, where the mean ε₁ rises through zero and ε₂, with the free electrons' part, is 0.44.", "Up to 8 eV, the mean ε₂ of the transitions between bands has a local peak of 11 at 3.6 eV. It is already over 1 at 0.3 eV, the lowest energy that is looked at, so no onset is given. A clear window, in which it stays under 1 just above the plasmon, is looked for only where the plasmon lies under 5 eV.", "At 633 nm, depending on the polarisation, it reflects 67% along a, 67% along b and 62% along c, a contrast of 5 points.", "The absorption of a small sphere of it in water has no strong, clear peak between 0.5 and 5 eV, but rises to 91 μm² per μm³ by 5 eV. The sphere's plasmon needs ε₁ near −3.5 and a small ε₂.", "From 2.79 eV to 3.60 eV, ε₁ is negative for one polarisation and positive for another. But to count as hyperbolic it has to be larger in size than ε₂ in both, and no such range is 0.05 eV wide. Within that stretch it comes nearest at 3.24 eV, where ε is 2.5 + 9.6i along a, −0.80 + 8.0i along b and −2.8 + 8.6i along c."]}, "run_times": {"this_property": ["r²SCAN single point with independent-particle optics (20 atoms, 192 k-points, 96-point k-mesh for the optics, 269 bands, k·p interpolation between the k-points): 2.3 min on 16 vCPUs (Intel Xeon)."]}}